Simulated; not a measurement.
{"formula": "LaGaOS2", "space_group": "Pbcm", "property": "point defect", "of": {"defect": "Mg on Ga's site"}, "method": {"name": "HSE06 supercell at one k-point, with the atoms held where r²SCAN left them after a search in PBEsol, and corrected for its size", "program": "VASP 6.6.1, with our DFT code for the band gap and the permittivities, and pydefect 0.10.1 for the correction"}, "notes": ["Charges from +1 to −1 were calculated, in a supercell of 80 atoms whose images lie 11.6 Å apart. There, at one mean-value k-point, away from Γ, VASP relaxed eight defect structures with PBEsol, and then, with r²SCAN, the best at each charge that the defect held. A relaxation stops, often at its first step in the second functional, once it is predicted to gain under 4 meV more in the first or 8 meV in the second, and that gain is counted. One that runs out of steps may have up to 50 meV left. The size correction (after Kumagai and Oba) uses a static permittivity of 16 to 33 by axis.", "Only the nearest neighbours are listed, so longer bonds may be left out.", "The remaining notes are on the crystal's structure and ground state.", "A real form can lie above another if it is made at high pressure or temperature. DFT can also misrank two forms, as r²SCAN puts rutile above anatase, and hcp Co above bcc.", "The gap in r²SCAN is typically 20 to 30% too narrow, by our tests."], "caution": "Some of these results are doubtful; see the notes after them.", "values": {"host_band_gap_eV": 3.04, "stable_charges": [0, -1], "further_charges_may_be_stable": true, "transition_levels": [{"charges": "0/-1", "above_valence_band_eV": 0.44, "below_conduction_band_eV": 2.6}]}, "structure": {"cell": {"a": 5.791, "b": 11.51, "c": 5.574}, "sites": [["La", "4d", 0.1501, 0.1075, 0.25], ["Ga", "4d", 0.4815, 0.8351, 0.25], ["O", "4c", 0.3758, 0.25, 0], ["S", "4d", 0.0999, 0.8452, 0.25], ["S", "4d", 0.3427, 0.5096, 0.25]], "relaxed_in": "r²SCAN", "starting_structure": "a calculated one from the Materials Project"}, "ground_state": {"method": "r²SCAN", "program": "our DFT code", "energy_above_hull_meV_per_atom": 13, "magnetic_order": "none"}, "notes_on_the_results": {"notes": ["VASP then ran HSE06 on three of the defect's structures and on the perfect cell, with the atoms held. Those are the states that were stable in r²SCAN or might become so, and the hybrid hasn't tested any other charge. The valence-band top is the perfect cell's highest level, moved by r²SCAN's step from its k-point to the true top, and the gap of 3.0 eV is HSE06's by our DFT code.", "As the Fermi level rises through the gap, the defect's charge goes from 0 to −1. (0/−1) lies 0.44 eV above the valence-band top and 2.60 eV below the conduction-band bottom. No positive state was found to be stable in the gap (but no starting structure put a second hole into the first one's distortion).", "Counting from the valence-band top, the study from r²SCAN's energies, in the same gap, has (0/−1) at 0.57 eV. That study's energy at a charge of 0 isn't plain r²SCAN's, whose self-interaction tends to spread a carrier. The trapped hole's energy is taken from its orbital, as calculated in the same structure without that carrier. Not all of that study's levels are settled.", "At a charge of −1, it has 2 O at 1.94 Å and 2 S at 2.34 to 2.41 Å, where Ga had 2 O at 1.89 Å and 2 S at 2.21 to 2.25 Å. At a charge of 0, with one unpaired electron and 82% of the atoms' spin on two S, it has 2 O at 1.96 Å and 2 S at 2.35 to 2.43 Å, where Ga had 2 O at 1.89 Å and 2 S at 2.21 to 2.25 Å.", "With self-interaction taken out, the study in r²SCAN traps a hole 0.57 eV from the valence-band top, at a charge of 0. Methods can differ by half an eV or more on such a carrier, even on one structure.", "Much of the conduction-band bottom lies on La, whose 4f levels r²SCAN misplaces, so the defect's levels are less sure than usual.", "HSE06 often makes so wide a gap too narrow, by a few tenths of an eV or, in the widest, by over 2 eV, so levels may lie further from one edge or both than is given, and one just inside the true gap may be missed.", "The remaining notes are on the crystal's structure and ground state.", "The crystal lies 13 meV per atom above another structure of this formula, one built by analogy with a form of LaGaOSe₂, in space group Pca2_1."], "on_the_method": {"known_error": "Only two deep acceptors' levels were checked, which were 0.06 and 0.13 eV deeper than measured."}}, "run_times": {"this_property": ["Our DFT code, r²SCAN single point (20 atoms, 24 k-points): 19 s on 4 vCPUs (Intel Xeon).", "Our DFT code, HSE06 single point with band energies (20 atoms, 24 k-points, bands at 3 k-points): 2.1 min on 16 vCPUs (AMD EPYC).", "Our DFT code, r²SCAN single point with band energies (20 atoms, 64 k-points, bands at 4 k-points): 35 s on 4 vCPUs (Intel Xeon).", "Our DFT code, r²SCAN DFPT Γ-point phonons, permittivity and Born charges with their ground state (20 atoms, 48 k-points, further k-points of its own for the field's response): 75 s on 16 vCPUs (AMD EPYC).", "pydefect, finite-size charge corrections, 16 runs: 2 to 4 s each on 4 vCPUs (AMD EPYC), summing to 41 s.", "Its runs, timed or not, include those on the perfect crystal, and the semilocal search for the defect's structures."]}}